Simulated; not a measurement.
{"formula": "CeMg", "space_group": "P4/mmm", "property": "Bader charges", "method": {"name": "r²SCAN, with Bader's analysis of the density", "program": "our DFT code", "known_error": "In our tests on over 100 crystals, our DFT code's and VASP's mean charges of an element differed by 0.01 e in the median, and by about 0.3 e at most, in perchlorates, where our DFT code's match a calculation with all the electrons."}, "notes": ["A Bader charge is not an oxidation state: in a salt it's usually smaller, and in an alloy it also counts how the atoms share the space.", "Our own script averages the atoms' charges, and gives any maximum of the density on a bond between two like atoms of a non-metal or metalloid to those atoms.", "Electrons between the atoms, as in an electride, count as an atom's unless the density has a maximum there.", "The remaining notes are on the crystal's structure and ground state.", "r²SCAN leaves the 4f electron of trivalent Ce at the Fermi level, which can make an insulator a metal. A partly filled 4f shell has several states in r²SCAN, and a calculation can end in one that is up to 0.1 eV per atom above the lowest.", "r²SCAN can give a metal moments that are too large, or that the real one lacks, and can choose the wrong order."], "caution": "The crystal's structure or ground state is in some doubt; see the notes after the results.", "values": {"mean_charges_e": {"Ce": 0.53, "Mg": -0.53}, "mean_basin_volumes_Å3": {"Ce": 32.1, "Mg": 27.9}}, "structure": {"cell": {"a": 3.826, "c": 4.101}, "sites": [["Ce", "1a", 0, 0, 0], ["Mg", "1d", 0.5, 0.5, 0.5]], "relaxed_in": "r²SCAN", "starting_structure": "a calculated one from the Materials Project"}, "ground_state": {"method": "r²SCAN", "program": "our DFT code", "energy_above_hull_meV_per_atom": 44, "magnetic_order": "antiferromagnetic"}, "notes_on_the_results": {"notes": ["The remaining notes are on the crystal's structure and ground state.", "The crystal's relaxation began in space group Pm-3m with 2 atoms in the primitive cell, and didn't keep that symmetry.", "Another structure of this formula, one from the Materials Project in space group C2/m, lies 7 meV per atom below the crystal."]}, "run_times": {"this_property": ["Our DFT code, r²SCAN single point with Bader charges (4 atoms, 1,728 k-points, spin-polarised): 48 s on 4 vCPUs (AMD EPYC)."]}}